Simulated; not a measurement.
{"formula": "Bi2O2(TeO3)", "space_group": "Aem2", "property": "vacancy", "of": {"defect": "Bi vacancy", "charge": 0}, "method": {"name": "r²SCAN+rVV10 supercell, relaxed in a fixed cell", "program": "dft", "known_error": "In 25 pure metals the vacancy's energy was 0.3 eV from the measured one on average and up to 1.1 eV off, and five vacancies other than O's in compounds with a gap were 0.2 to 1.1 eV too low; no alloy or metallic compound was checked, and of magnetic compounds only two oxides, whose O vacancies were 0.3 and 0.9 eV too high."}, "notes": ["Only the neutral defect was calculated, though in a crystal with a gap a charged one may cost less.", "An element's sites are numbered in the order in which the structure lists them.", "The values leave out spin–orbit coupling.", "The remaining notes are on the crystal's structure and ground state.", "Without spin–orbit coupling, a wide gap in r²SCAN+rVV10 of an oxide of Bi is typically within about 10% of the measured edge of absorption."], "values": {"formation_energy_with_its_atom_put_in_its_element_eV": null, "element_as": null, "change_of_net_moment_muB": null}, "structure": {"cell": {"a": 11.542, "b": 16.442, "c": 5.497}, "sites": [["Bi", "4c", 0.1208, 0.25, 0], ["Bi", "4c", 0.3763, 0.25, 0.4822], ["Bi", "8d", 0.1088, 0.085, 0.4682], ["Te", "8d", 0.3685, 0.0797, 0.9602], ["O", "4a", 0, 0, 0.2671], ["O", "4c", 0.2095, 0.25, 0.3492], ["O", "8d", 0.0186, 0.1606, 0.1884], ["O", "8d", 0.2349, 0.0454, 0.1216], ["O", "8d", 0.2965, 0.1593, 0.7682], ["O", "8d", 0.4336, 0.1449, 0.2061]], "relaxed_in": "r²SCAN+rVV10", "starting_structure": "a measured one from the Crystallography Open Database"}, "ground_state": {"method": "r²SCAN+rVV10", "program": "dft", "energy_above_hull_meV_per_atom": 0, "magnetic_order": "none"}, "notes_on_the_results": {"notes": ["Its energy isn't settled. Of the 64 atoms over 5.1 Å away, it moves 1 by more than the 0.5 Å that is allowed. The largest such move is O's 2.11 Å, so the supercell may be too small for it, or the crystal unstable. With the atom put back, the supercell doesn't return to the crystal's state, but stays 0.70 eV above it. In a supercell of 96 atoms that repeats every 11.5 Å, the calculation gave 5.43 eV for the vacancy on Bi2, against rhombohedral Bi (space group R-3m). Relaxed again without the vacancy, the supercell stays 0.70 eV above the undistorted crystal, so the vacancy is set against the undistorted one, with only 0.05 eV taken off for that. The cell's net moment changed by 1.00 μB. A lone vacancy's energy in this crystal may be very different, so nothing here counts as a value. A learned potential (PET-OMat) gave DFT its first guess. Eight further starting structures for DFT, on two of the sites, had a new bond between two of the vacancy's anions. Those gave no clearly lower form."]}, "run_times": {"this_property": ["The learned potential PET-OMat, relaxations of a supercell with a vacancy (95 atoms, 3 defect positions): 7.4 min on 16 vCPUs (AMD EPYC).", "r²SCAN+rVV10 relaxation in a fixed cell, 26 runs (4 k-points): from 69 s (95 atoms, spin-polarised, 6 steps) to 5.1 min (95 atoms, spin-polarised, 18 steps) on 16 vCPUs (AMD EPYC), summing to 56 min.", "r²SCAN+rVV10 single point, 30 runs: from 19 s (32 atoms, 48 k-points) to 3.5 min (95 atoms, 16 k-points, spin-polarised) on 16 vCPUs (AMD EPYC), summing to 33 min.", "Together these used 26 vCPU-hours.", "Its runs, timed or not, include those on the perfect crystal, but not any shared ones behind its element's energy."]}}